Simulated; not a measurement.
{"formula": "Ag7BiSe6", "space_group": "R3", "property": "band gap", "method": {"name": "HSE06, without phonons or spin–orbit coupling", "program": "dft", "known_error": "In our tests HSE06 closed several narrow gaps, of up to 0.3 eV, and an optical one of 0.75 eV. A zero can also be false where the real crystal has a lower symmetry."}, "notes": ["The calculation keeps the crystal's symmetry, so it could miss a gap that needs orbitals or charges to order, or atoms to pair."], "values": {"band_gap_eV": 0.0, "band_gap_with_spin_orbit_eV": null}, "structure": {"cell": {"a": 7.359, "c": 21.269}, "sites": [["Ag", "3a", 0, 0, 0], ["Ag", "9b", -0.007, 0.3435, 0.4482], ["Ag", "9b", 0.0984, 0.6759, 0.2008], ["Bi", "3a", 0, 0, 0.3179], ["Se", "9b", 0.0081, 0.6642, 0.0658], ["Se", "9b", 0.019, 0.4019, 0.5754]], "relaxed_in": "r²SCAN", "starting_structure": "a calculated one from the Alexandria database"}, "ground_state": {"method": "r²SCAN", "program": "dft", "energy_above_hull_meV_per_atom": 88, "band_gap_eV": 0.0, "band_gap_with_spin_orbit_eV": 0.0, "magnetic_order": "none"}, "notes_on_the_results": {"notes": ["HSE06 with spin–orbit coupling wasn't run, since so plain a metal would have no gap with it either.", "The remaining notes are on the crystal's structure and ground state.", "The ground state's Fermi level lies about 0.3 eV below a gap of about 1.0 eV, with 2 holes between them for every 14 atoms."]}, "run_times": {"this_property": ["HSE06 single point with band energies (14 atoms, 4×4×4 k-mesh, bands at 5 k-points): 2.0 min on 16 vCPUs (AMD EPYC).", "HSE06 single point (14 atoms, 4×4×4 k-mesh): 55 s on 16 vCPUs (AMD EPYC).", "Together these used 46 vCPU-minutes."]}}